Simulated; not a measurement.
{"formula": "MgCo3(P2O7)2", "space_group": "P2_1/c", "property": "relaxed structure and formation energy", "method": {"name": "r²SCAN+U (U = 2.3 eV on Co)", "program": "dft", "known_error": "On oxides and halides with a U in our tests, it missed measured formation enthalpies by 0.03 eV per atom and volumes by 1% on average. Its competing phases and elements may have used any of our builds. Put on one zero, their energies agreed within 0.13 meV per atom in nine of ten, but about one magnetic run in fifty ended in another state."}, "notes": ["The hull is built from a list of measured and predicted phases of these elements, in the same method. Most of those were relaxed by a learned potential and then loosely by DFT, which in a few left the potential's cell as it was.", "The energies of the metals with a U, and of O₂, F₂ and Cl₂, each have a shift that is fitted to measured formation enthalpies.", "A label such as Co1 counts that element's sites, in the structure's order.", "The formation energy is relative to hcp Mg, Co's fitted energy, black P (measured enthalpies usually start from red P or else from white P, which lies higher) and O₂'s fitted energy.", "In our tests on oxides, the gap in r²SCAN with a U missed measured ones by 0.5 eV on average, and was about as often too wide as too narrow.", "r²SCAN+U can choose the wrong magnetic order, or give one to a crystal that really has none."], "caution": "Some of these results are doubtful; see the notes after them.", "structure": {"cell": {"a": 7.238, "b": 7.359, "c": 9.612, "beta": 113.19}, "sites": [["Mg", "2a", 0, 0, 0], ["Co", "2b", 0.5, 0, 0], ["Co", "4e", 0.3163, 0.1302, 0.4771], ["P", "4e", 0.0833, 0.0934, 0.6981], ["P", "4e", 0.3632, 0.7005, 0.1854], ["O", "4e", 0.122, 0.2413, 0.6033], ["O", "4e", 0.1317, 0.5528, 0.8308], ["O", "4e", 0.1589, 0.5957, 0.1565], ["O", "4e", 0.2063, 0.12, 0.8701], ["O", "4e", 0.3, 0.6204, 0.6012], ["O", "4e", 0.4706, 0.7103, 0.3572], ["O", "4e", 0.4753, 0.5819, 0.1154]], "relaxed_in": "r²SCAN+U (U = 2.3 eV on Co)", "before_relaxation": {"source": "a calculated one from the Materials Project", "space_group": "P2_1/c", "cell": {"a": 7.182, "b": 7.323, "c": 9.561, "beta": 112.72}, "sites": [["Mg", "2a", 0, 0, 0], ["Co", "2b", 0.5, 0, 0], ["Co", "4e", 0.3166, 0.1332, 0.4785], ["P", "4e", 0.0798, 0.0914, 0.6985], ["P", "4e", 0.3647, 0.6997, 0.1862], ["O", "4e", 0.1219, 0.2406, 0.6054], ["O", "4e", 0.1372, 0.5505, 0.8347], ["O", "4e", 0.1589, 0.5976, 0.1585], ["O", "4e", 0.1972, 0.1173, 0.8711], ["O", "4e", 0.3039, 0.6201, 0.6025], ["O", "4e", 0.4721, 0.7086, 0.3582], ["O", "4e", 0.4764, 0.5799, 0.1155]]}}, "values": {"formation_energy_eV_per_atom": -2.27, "energy_above_hull_meV_per_atom": 46, "band_gap_eV": 3.22, "gap_is_direct": true, "least_direct_gap_eV": 3.22, "density_g_per_cm3": 3.87, "volume_Å3_per_atom": 10.7, "magnetic_order": "antiferromagnetic", "kind_of_order_is_decided_in_this_method": true, "net_moment_μB_per_formula_unit": 0.0, "dimensions_of_bonding": 3, "is_polar": false, "nearest_neighbours_Å": {"P–O": 1.5, "Co–O": 2.02, "Mg–O": 2.17}, "neighbours": {"Mg": "8 O (4 at 2.17 to 2.19, 2 at 2.46 and 2 at 2.96 Å) [2 more O at 3.33 Å]", "Co1": "6 O (2 at 2.02, 2 at 2.18 and 2 at 2.22 Å) [CoO₆ octahedron, angles 76 to 104°]", "Co2": "6 O at 2.02 to 2.34 Å [CoO₆ octahedron, uneven bonds, angles 76 to 103°]", "P1 and P2": "4 O at 1.50 to 1.60 Å", "O1 and O5": "1 P at 1.52 Å, 1 Mg at 2.17 to 2.19 Å and 1 Co at 2.22 to 2.34 Å", "O2": "1 P at 1.50 Å, 1 Co at 2.02 Å (P–O–Co 128°) and 1 Mg at 2.96 Å", "O3": "2 P at 1.59 and 1.60 Å (140° apart)", "O4": "1 P at 1.55 Å, 2 Co at 2.10 and 2.18 Å and 1 Mg at 2.46 Å", "O6 and O7": "1 P at 1.52 Å and 2 Co at 2.02 to 2.09 Å"}, "shortest_distances_of_other_pairs_Å": {"Co–Co": 3.0, "Mg–P": 3.26, "Mg–Co": 3.62}, "lowest_mixture_of_other_formulas": [{"formula": "Co2P2O7", "space_group": "P2_1/c", "share_of_atoms": 0.5, "formation_energy_eV_per_atom": -2.133, "structure_is_from": "the Materials Project"}, {"formula": "MgCoP2O7", "space_group": "P-1", "share_of_atoms": 0.5, "formation_energy_eV_per_atom": -2.499, "structure_is_from": "the Materials Project"}], "energy_above_that_mixture_meV_per_atom": 46}, "notes_on_the_results": {"notes": ["DFT reaches this structure both by itself and after a learned potential has taken the relaxation's first steps. No distortion of lower symmetry was looked for, except any that an order of spins or orbitals brings, so the crystal may be unstable against one.", "Through its 8 O, Mg shares edges with 4 Co and 2 P, and corners with 2 Co and 4 P. Through its 6 O, Co1 shares edges with 2 Mg and 2 Co, and corners with 6 P. Through its 6 O, Co2 shares edges with 1 Mg and 2 Co, and corners with 1 Mg and 6 P. Through its 4 O, P1 shares an edge with 1 Mg, and corners with 1 Mg, 4 Co and 1 P (P–O–P 140°). Through its 4 O, P2 shares corners with 1 Mg, 5 Co and 1 P (P–O–P 140°).", "No other structure of this formula was found to lie lower.", "Occupations of the d shells' natural orbitals, out of 1 for each spin, with U = 2.3 eV on Co: Co1, majority 1.00 × 4, 0.99 and minority 0.99 × 2, 0.12, 0.08, 0.04; Co2, majority 1.00 × 3, 0.99 × 2 and minority 1.00, 0.99, 0.11, 0.09, 0.04.", "The electrons with a U may settle in several states, and this is the lowest that a search found in this cell.", "The band gap is direct, at the zone-boundary point k = (0.5, 0.5, −0.5). The conduction bands are as low at the zone-boundary point k = (0.5, 0.5, 0), to within 0.01 eV. Here k is in the reciprocal axes of the conventional cell."]}, "run_times": {"relaxation_and_ground_state": ["The learned potential PET-OMat, first guess at the structure, which DFT may not use (44 atoms): 17 s on 4 vCPUs (AMD EPYC).", "r²SCAN+U single point, 29 runs (spin-polarised): from 14 s (44 atoms, 18 k-points, light settings) to 5.5 min (44 atoms, 90 k-points) on 16 vCPUs (AMD EPYC), summing to 27 min.", "r²SCAN+U single point (44 atoms, 24 k-points, light settings): 29 s on 4 vCPUs (AMD EPYC).", "r²SCAN+U search for the lowest filling of the orbitals, 3 runs (44 atoms, 6 k-points, spin-polarised, light settings): 5.3 to 15 min each on 4 vCPUs (AMD EPYC), summing to 35 min.", "r²SCAN+U relaxation, 2 runs (44 atoms, spin-polarised): 45 s (18 k-points, 7 steps) and 1.9 min (24 k-points, 10 steps) on 16 vCPUs (AMD EPYC).", "r²SCAN+U single point with band energies, 2 runs (44 atoms, 90 k-points, spin-polarised): 1.8 min (bands at 68 k-points) and 3.2 min (bands at 118 k-points) on 16 vCPUs.", "Together these used 12 vCPU-hours."]}}